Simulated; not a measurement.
{"film": "amorphous In–Ga oxide (In:Ga = 1:5)", "defect": "an oxygen vacancy", "method": "Plane-wave PAW DFT in VASP 6.6.1, with the potentials In_d, Ga_d_GW, Zn, O and H, at 450 eV, in a periodic amorphous cell of about 72 metal atoms, made self-consistent at the one k-point (¼, ¼, ¼). Each run begins with a rough one in PBEsol, which in a charged cell gives a BRMIX warning, as it starts from neutral atoms. Every run is a single point at a structure that r²SCAN relaxed in our DFT code, in a cell that a learned potential had quenched. A defect's structure is a minimum from a search about one site. It needn't be the lowest there, nor its charge the stable one. The cell has one defect for about 100 O, and a uniform background cancels any charge. Its O are matched to the perfect film's by the least movement, which also names any vacant site, and a distance from the defect is from the nearest of that site and its H. The O K edge is the absorption of X-rays by one O's 1s electron, in the dipole approximation, as the mean of three polarisations. The cell is made self-consistent, without spin, with a whole 1s electron or half of one taken from that O and from the cell, in the meta-GGA r²SCAN or LAK. With that density held, the empty levels are found at four special k-points. A line's energy is its level, plus the cost in total energy of the whole hole in the same functional, plus one constant for each method, which puts crystalline ZnO's highest peak at 537.6 eV, the median of seven published spectra, which span 1.1 eV. Lines are Gaussians, 1 eV wide at half height, and there are no vibrations or excitations of a second electron. Everything is for 528 to 548 eV. The edge is where the cross-section first reaches 0.25 Mb, the mean energy is weighted by it, and a peak is a maximum that stands out by 3% of the highest. An initial-state shift is the depth of r²SCAN's 1s level with no hole, less the mean in the perfect cell. For that, the levels of the half of the atoms that lie furthest from the defect are aligned with the perfect cell's. The O is the hydroxyl's, or at a vacancy the one within 4 Å whose level the vacancy changes most, up or down. It's compared with the O at the same site of the perfect film. A film's spectrum would be the mean over all its O. In, Ga and Zn count as bonded to O within 2.65, 2.35 and 2.5 Å, and to H within 2.45, 2.2 and 2.25, and H to O within 1.3.", "film's_making": "The film is modelled by 8 cubic, periodic and stoichiometric cells of 180 atoms, with no surface and no hydrogen of their own. A learned potential cooled each from a melt, at 10 K/ps from 1,900 to 700 K, at no pressure. r²SCAN relaxed the cells to zero pressure, though a cube keeps a shear stress of about 1 GPa, and aged them: it put a vacancy (neutral, and +2) or a proton at each O, or a hydride beside each metal atom, relaxed, undid that and relaxed again, and kept any form that was over 0.04 eV lower with no O–O or metal–metal bond. A wider search can still find lower ones. A sputtered or ALD film isn't made so, and its structure may differ.", "known_errors": "At three sites in r²SCAN with a whole hole, a 3×3×3 mesh in place of the four k-points changed the cross-section by 1% on average, and moved the edge and peaks by at most 0.1 eV, though a faint peak can come or go. No larger cell was tried, and no second code has repeated a spectrum.", "lab_check": "Six measured peaks of crystalline β-Ga₂O₃, In₂O₃ and Mg(OH)₂ were compared with our nearest ones. On the scale that we had fixed beforehand, from the highest peaks of ZnO and MgO, r²SCAN's with a whole hole were 1.0 eV off on average, or 30% of the peaks' spacing, which misses our bar of 15%. That matched different peaks of MgO, so after seeing the spectra we set the scale here on ZnO alone. On it the miss is 0.5 eV (15%) with a whole hole in either functional, which is no fresh test. Half a hole does as well on the oxides, but gives no separate first peak in the hydroxide. The heights weren't checked, and we found no measured spectrum of a film like these or of a defect.", "series": "O K edges: oxygen vacancies in amorphous In–Ga oxide (In:Ga = 1:5)", "cell": {"name": "cell 2, site 98", "atoms_with_no_defect": "In12 Ga60 O108", "side_Å": 12.98, "film's_density_g/cm³": 5.5}, "charge": "0", "metals_about_the_vacant_site_in_the_perfect_film": "Ga3", "atoms_within_4_Å_of_the_defect_or_described_below,_by_their_numbers_in_this_cell,_xyz_in_Å": "the vacant site: 0.00 0.00 0.00; Ga 38: -0.87 -0.76 0.91; O 77: 1.76 0.25 0.41; Ga 66: -0.60 -0.87 -1.51; Ga 62: 0.95 1.90 0.22; O 81: -0.44 0.00 2.57; O 178: -2.56 0.43 0.51; O 161: -1.27 0.79 -2.23; O 95: -0.65 2.90 -0.10; O 79: 0.23 -2.81 -1.09; O 72: 0.75 -1.08 -2.86; O 82: -1.02 -2.54 1.59; O 119: 1.45 1.41 -2.44; Ga 41: -2.16 2.16 0.86; O 133: 0.97 2.47 1.99; Ga 36: 3.17 -0.01 1.55; Ga 67: 2.06 -2.83 -1.01; Ga 21: 2.49 -0.20 -2.71; Ga 44: -0.10 1.54 -3.46; O 156: -1.70 -2.06 -2.69; O 104: 2.35 2.98 -0.38", "O": "atom 104", "is": "the most changed O within 4 Å", "neighbours_(and_how_many_O_each_metal_has)": "Ga at 1.86 Å (5 O), Ga at 1.87 Å (4 O), Ga at 1.90 Å (5 O)", "from_the_defect_Å": 3.82, "in_the_perfect_film": "Ga at 1.88 Å (5 O), Ga at 1.91 Å (5 O), Ga at 1.95 Å (5 O)", "moved_from_there_Å": 0.3, "initial-state_shift_in_r²SCAN_eV": 0.48, "of_which_the_change_from_the_perfect_film_eV": 0.6, "absorption_in_the_perfect_film": {"cross-section_in_Mb_at_every_0.5_eV_from_528_eV": {"r²SCAN, whole hole": "0.00 0.00 0.00 0.00 0.00 0.00 0.01 0.04 0.11 0.25 0.55 1.03 1.57 1.42 0.76 0.46 0.50 0.60 0.64 0.58 0.51 0.54 0.65 0.71 0.74 0.80 0.79 0.66 0.55 0.53 0.50 0.43 0.42 0.49 0.50 0.44 0.37 0.38 0.41 0.40 0.38", "r²SCAN, half a hole": "0.00 0.00 0.00 0.00 0.00 0.01 0.02 0.06 0.11 0.22 0.38 0.74 1.38 1.55 1.03 0.68 0.68 0.76 0.73 0.63 0.58 0.63 0.71 0.73 0.81 0.94 0.95 0.83 0.75 0.73 0.65 0.57 0.59 0.62 0.57 0.48 0.46 0.48 0.48 0.47 0.45", "LAK, whole hole": "0.00 0.00 0.00 0.00 0.00 0.00 0.01 0.04 0.11 0.26 0.55 1.03 1.55 1.36 0.71 0.45 0.49 0.58 0.62 0.56 0.49 0.51 0.62 0.68 0.70 0.76 0.78 0.67 0.55 0.52 0.50 0.44 0.42 0.47 0.48 0.42 0.36 0.36 0.39 0.39 0.37"}, "peaks_in_eV_(and_Mb)": {"r²SCAN, whole hole": "534.1 (1.62), 536.9 (0.64), 540.7 (0.81), 544.8 (0.51)", "r²SCAN, half a hole": "534.3 (1.60), 536.6 (0.77), 540.7 (0.97), 544.5 (0.62)", "LAK, whole hole": "534.1 (1.59), 536.9 (0.62), 540.8 (0.78), 544.8 (0.48)"}, "edge_eV": {"r²SCAN, whole hole": 532.49, "r²SCAN, half a hole": 532.62, "LAK, whole hole": 532.49}, "mean_energy_eV": {"r²SCAN, whole hole": 539.05, "r²SCAN, half a hole": 539.42, "LAK, whole hole": 539.04}}, "absorption_with_the_defect": {"cross-section_in_Mb_at_every_0.5_eV_from_528_eV": {"r²SCAN, whole hole": "0.00 0.00 0.00 0.00 0.00 0.00 0.00 0.00 0.03 0.10 0.27 0.59 0.83 1.00 0.99 0.89 0.94 0.92 0.88 0.97 0.96 0.86 0.80 0.82 0.89 0.85 0.75 0.62 0.45 0.33 0.27 0.26 0.25 0.27 0.31 0.33 0.31 0.30 0.31 0.31 0.30", "r²SCAN, half a hole": "0.00 0.00 0.00 0.00 0.00 0.00 0.00 0.01 0.05 0.12 0.25 0.41 0.60 0.78 0.89 0.93 0.97 0.91 1.01 1.11 1.09 0.97 0.87 0.95 1.12 1.22 1.19 0.95 0.66 0.48 0.39 0.34 0.33 0.37 0.39 0.37 0.34 0.36 0.37 0.35 0.34", "LAK, whole hole": "0.00 0.00 0.00 0.00 0.00 0.00 0.00 0.01 0.03 0.10 0.29 0.59 0.80 0.98 0.99 0.86 0.91 0.91 0.86 0.94 0.91 0.80 0.75 0.79 0.86 0.84 0.75 0.61 0.44 0.33 0.27 0.26 0.25 0.27 0.30 0.31 0.29 0.29 0.30 0.30 0.29"}, "peaks_in_eV_(and_Mb)": {"r²SCAN, whole hole": "534.7 (1.03), 536.2 (0.95), 537.7 (0.98), 540.0 (0.89), 545.5 (0.33)", "r²SCAN, half a hole": "535.9 (0.97), 537.6 (1.12), 540.7 (1.24), 545.0 (0.39)", "LAK, whole hole": "534.8 (1.02), 536.2 (0.93), 537.6 (0.95), 540.1 (0.87)"}, "edge_eV": {"r²SCAN, whole hole": 532.96, "r²SCAN, half a hole": 533.01, "LAK, whole hole": 532.93}, "mean_energy_eV": {"r²SCAN, whole hole": 538.84, "r²SCAN, half a hole": 539.34, "LAK, whole hole": 538.82}}, "change_from_the_perfect_film_eV": {"edge": {"r²SCAN, whole hole": 0.46, "r²SCAN, half a hole": 0.39, "LAK, whole hole": 0.45}, "mean energy": {"r²SCAN, whole hole": -0.21, "r²SCAN, half a hole": -0.08, "LAK, whole hole": -0.22}}, "run_times": ["r²SCAN ground state, with core levels and field gradients, in VASP, 2 runs (179 to 180 atoms): 617 to 622 s each on 16 vCPUs (AMD EPYC, Intel Xeon).", "r²SCAN single point with a core hole, and its absorption at that density, in VASP, 2 runs (179 to 180 atoms): 2,118 to 3,028 s each on 16 vCPUs (AMD EPYC, Intel Xeon).", "r²SCAN single point with half a core hole, and its absorption at that density, in VASP, 2 runs (179 to 180 atoms): 2,290 to 2,768 s each on 16 vCPUs (AMD EPYC).", "LAK single point with a core hole, and its absorption at that density, in VASP, 2 runs (179 to 180 atoms): 2,481 to 3,323 s each on 16 vCPUs (AMD EPYC).", "LAK ground state, with core levels and field gradients, in VASP, 2 runs (179 to 180 atoms): 553 to 851 s each on 16 vCPUs (AMD EPYC, Intel Xeon)."]}